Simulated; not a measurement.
{"property": "core-level binding energies and their shifts (XPS)", "surface": "bare Ta(110)", "species": "H2O (water), after a reaction on the surface. It is split into OH (bonded to the surface's Ta) and H (bonded to the surface's Ta). Within the adsorbate 1 O–H bond opened.", "structure_from": "r²SCAN+rVV10 in our DFT code relaxed it, after a search with a learned potential. That search was for the whole adsorbate and met this product on the way, so other products may lie lower, and the barrier to it wasn't calculated. In that functional it lies at -3.48 eV from the clean slab and the free adsorbate.", "series": ["Core levels of the products of the adsorption of the hydrides of C, N, O and F on bare Ta(110), changing the element", "Core levels of the products of the adsorption of water and the alcohols, ROH, on bare Ta(110), changing the group R", "Core levels of the products of the adsorption of OHx on bare Ta(110), changing the number of H", "Core levels of the products of the adsorption of oxidants on bare Ta(110), changing the oxidant", "Core levels of the products of the adsorption of H2O on the close-packed faces of bare metals, changing the metal"], "slab": "The slab was cut from the bulk crystal, with 4 atomic layers. The lowest 2 are held at the bulk's places. Here its cell has 64 Ta, O and 2 H in all, on 1.23 nm², which makes 0.81 of the added species per nm².", "definition": "A binding energy is the energy that takes one electron out of that atom's core shell, with the other electrons relaxed and the nuclei held, as in the main line of an X-ray photoelectron spectrum (XPS). It counts from the Fermi level. For a shift from a gas, the clean face's work function is added. A shift is this line less the other, so that a positive one is a higher binding energy. Its initial-state part is the change in the depth of the shell's Kohn–Sham level without a hole, and its final-state part is the rest, which is negative where the hole is better screened. Satellites, multiplets and vibrations are left out.", "method": "Plane-wave PAW DFT in VASP 6.6.1, in r²SCAN, RPBE and PBEsol, all on that one structure, with a cutoff of 450 eV, real-space projectors, Gaussian smearing of 0.15 eV, a shifted 3×3 mesh, and the Coulomb kernel cut off across the vacuum. The PAW files are Ta_pv, O and H. Each energy is the difference of two self-consistent total energies, with and without the hole (ΔSCF). The hole is spherical and has no spin, and the rest of the core is frozen. The runs have no spin. The electron goes to the Fermi level. Our own classical correction, for a charge and its mirror image with the calculated dipole, takes out the repulsion of the hole's periodic images. Charges are Bader's, from critic2, and count the hole's own. They're only a rough guide to a shift, since a hole makes its atom's basin swell, and the border between two atoms of one element moves easily. So a species' gain of Bader electrons overstates what the hole draws from the slab, most of all where its atom is bonded to the surface. A bond here is a distance within about 0.4 Å of the sum of two covalent radii.", "scale": "The calculation gives only differences, so each functional is made to match one measured line of each element, which no shift depends on: O 1s at 539.9 eV in H2O gas (as given by Ozaki et al., 2016); Ta 4f7/2 at 21.6 eV from the Fermi level in tantalum (as given by the X-Ray Data Booklet).", "known_errors": "Our lab check was on faces of metals, clean and with atoms or small molecules. r²SCAN missed 19 measured shifts of the substrate's own top atoms by 0.07 eV on average, or 20% of their mean size (RPBE by 0.06 eV and PBEsol by 0.06 eV), and by 0.1 at most, and had the right sign in 15 of the 15 of 0.2 eV or more. It missed 34 binding energies by 0.20 eV on average, or 0.05% (RPBE by 0.26 eV and PBEsol by 0.27 eV), and by 0.7 at most. In a change of those from one species or surface to another it missed by 0.29 eV, or 23% of the changes' mean size. That met our own marks. On the molecules by which we chose the PAW files, r²SCAN's shifts differed on average from those of all-electron PySCF, whose whole core relaxes, by 0.03 eV for O (2%; 8 molecules; 0.05 eV in the final-state part alone) and 0.19 eV for Ta (6%; 3 molecules; 0.07 eV in the final-state part alone). In tests on Al, Cu or Ru, a line moved by 0.02 eV on average and 0.07 at most with the holes twice as far apart, at the same coverage (6 holes, in PBEsol); by 0.01 eV on average and 0.02 at most with a finer k-mesh (6 holes, in PBEsol); by 0.04 eV on average and 0.14 at most with a cutoff of 600 eV and exact projectors (6 holes, in r²SCAN). At the top of a tall species the holes' distance moved one by 0.11 eV. No thicker slab of a metal was tested. No shift of a surface species from a free molecule was checked against measurements, and such a one also has the error of the face's vacuum level. The lines are for this coverage, and include the field of the species in the other cells. In three PBEsol tests outside metals, a quarter of the coverage moved a line by 0.14 to 0.37 eV, or 14 to 27% of the species' change to the vacuum level. A line also depends on its structure: bonds 0.02 Å shorter moved one molecule's Hf 4f by 0.22 eV.", "substrate": {"about": "Its own lines are of a hole in a supercell of 64 atoms of the bulk crystal, at the slab's calculated lattice. The scales' crystals have lattices of their own, so even a pure metal's line can differ a little from the one that sets its scale.", "binding_energy_eV": {"Ta 4f7/2": {"r²SCAN": 21.57, "RPBE": 21.57, "PBEsol": 21.57}}, "clean_face's_work_function_eV": {"r²SCAN": 4.89, "RPBE": 4.66, "PBEsol": 4.88}, "work_function_with_the_species_in_r²SCAN_eV": 4.47}, "lines": [{"line": "O 1s", "atom": "O1", "which_is": "O in OH, bonded to H, and to 3 Ta of the surface", "atoms_like_it_with_itself": 1, "bond_lengths_ang": {"H": [0.96], "surface Ta": [2.18, 2.22, 2.23]}, "height_over_the_clean_face's_outermost_heavy_atom_ang": 1.3, "binding_energy_eV": {"r²SCAN": 532.75, "RPBE": 532.71, "PBEsol": 532.84}, "shifts": [{"from": "free H2O's O bonded to 2 H", "eV": {"r²SCAN": -2.26, "RPBE": -2.53, "PBEsol": -2.18}, "initial-state_part_in_r²SCAN_eV": 2.57, "final-state_part_in_r²SCAN_eV": -4.83}], "in_r²SCAN": {"bader_charge_without_and_with_the_hole_e": [-1.39, -0.96], "species'_gain_of_bader_electrons_with_the_hole": 0.41, "correction_for_the_hole's_images_already_included_eV": 0.0}}, {"line": "Ta 4f7/2", "atom": "Ta2", "which_is": "surface Ta bonded to H and 10 Ta, and to O of the species", "atoms_like_it_with_itself": 1, "bond_lengths_ang": {"H": [2.01], "Ta": "2.80 to 3.32", "species O": [2.22]}, "height_over_the_clean_face's_outermost_heavy_atom_ang": 0.0, "binding_energy_eV": {"r²SCAN": 22.24, "RPBE": 22.2, "PBEsol": 22.2}, "shifts": [{"from": "the substrate's own line", "eV": {"r²SCAN": 0.67, "RPBE": 0.64, "PBEsol": 0.63}, "initial-state_part_in_r²SCAN_eV": 0.75, "final-state_part_in_r²SCAN_eV": -0.08}], "in_r²SCAN": {"bader_charge_without_and_with_the_hole_e": [0.37, -0.32], "correction_for_the_hole's_images_already_included_eV": 0.0}}, {"line": "Ta 4f7/2", "atom": "Ta3", "which_is": "surface Ta bonded to H and 10 Ta", "atoms_like_it_with_itself": 2, "bond_lengths_ang": {"H": [2.04], "Ta": "2.78 to 3.33"}, "height_over_the_clean_face's_outermost_heavy_atom_ang": 0.0, "binding_energy_eV": {"r²SCAN": 22.03, "RPBE": 22.0, "PBEsol": 22.0}, "shifts": [{"from": "the substrate's own line", "eV": {"r²SCAN": 0.46, "RPBE": 0.43, "PBEsol": 0.44}, "initial-state_part_in_r²SCAN_eV": 0.57, "final-state_part_in_r²SCAN_eV": -0.11}], "in_r²SCAN": {"bader_charge_without_and_with_the_hole_e": [0.07, -0.62], "correction_for_the_hole's_images_already_included_eV": 0.0}}, {"line": "Ta 4f7/2", "atom": "Ta4", "which_is": "surface Ta bonded to 10 Ta, and to O of the species", "atoms_like_it_with_itself": 2, "bond_lengths_ang": {"Ta": "2.79 to 3.30", "species O": [2.23]}, "height_over_the_clean_face's_outermost_heavy_atom_ang": 0.0, "binding_energy_eV": {"r²SCAN": 22.06, "RPBE": 22.03, "PBEsol": 22.04}, "shifts": [{"from": "the substrate's own line", "eV": {"r²SCAN": 0.5, "RPBE": 0.46, "PBEsol": 0.47}, "initial-state_part_in_r²SCAN_eV": 0.61, "final-state_part_in_r²SCAN_eV": -0.11}], "in_r²SCAN": {"bader_charge_without_and_with_the_hole_e": [0.13, -0.56], "range_of_the_like_atoms'_initial-state_shifts_from_this_one_eV": [0.0, 0.17], "correction_for_the_hole's_images_already_included_eV": 0.0}}], "agreement_of_the_functionals": {"shifts_whose_sign_they_agree_on": 4, "shifts_whose_sign_they_disagree_on": 0, "their_mean_span": "0.11 eV, or 12% of the shifts' mean size"}, "clean_face's_top_atoms'_binding_energies_in_r²SCAN_eV": ["Ta bonded to 10 Ta, 0.0 Å deep: 21.91", "Ta bonded to 14 Ta, 2.2 Å deep: 21.58"], "structure": {"about": "In Å, with z along the outward normal. The atoms with lines are numbered, and the rest of the species and the slab's nearest atoms follow.", "cell_ang": [[11.41, 0.0, 0.0], [-3.803, 10.757, 0.0], [0.0, 0.0, 20.0]], "atoms": ["O1 0.00 0.00 0.00", "Ta2 -0.47 -1.73 -1.30", "Ta3 -3.26 6.36 -1.30", "Ta4 -1.48 1.01 -1.33", "H -0.02 0.01 0.96", "H 0.96 -2.69 -0.26", "Ta 1.47 0.97 -1.28", "Ta -2.33 7.66 -3.57", "Ta -2.35 -0.39 -3.58", "Ta -4.28 0.98 -1.33", "Ta -0.45 2.29 -3.58", "Ta 0.51 -0.40 -3.55", "Ta -2.37 3.66 -1.33", "Ta -1.38 -3.09 -3.59", "Ta -4.23 4.98 -3.58", "Ta -6.12 6.34 -1.36", "Ta -3.32 -1.72 -1.35", "Ta -0.36 6.27 -1.35", "Ta 2.50 -1.83 -1.35", "Ta -3.30 2.30 -3.58", "Ta -1.38 4.98 -3.58", "Ta 0.51 3.62 -1.37", "Ta -5.20 3.66 -1.34"]}, "run_times": ["the ground state of a slab in VASP, in PBEsol and then RPBE and then r²SCAN (67 atoms): 1,362 s on 16 vCPUs (Intel Xeon).", "a core hole of a slab in VASP, in PBEsol and then RPBE and then r²SCAN, 4 runs (67 atoms): 1,760 to 2,407 s each on 16 vCPUs (AMD EPYC, Intel Xeon)."]}